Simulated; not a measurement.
{"material": "amorphous Si₇₈Zr₂₂ oxynitride with 76% N", "nominal_atomic_percent": {"N": 44.97, "O": 14.2, "Si": 31.85, "Zr": 8.98}, "how_its_cells_were_made": "The learned potential PET-MAD-S 1.6 cooled 6 melts of about 98 atoms (starting temperature 3900 to 4100 K) at 86 to 90 K/ps, with its pressure corrected to DFT's, to 45% of their starting temperature, and then to 300 K in a few ps. VASP, in r²SCAN+rVV10 without spin, then relaxed each glass's atoms and volume at 0 K. Springs kept the hot anions from pairing. So fast a quench leaves more disorder than a real glass has, and the composition may really crystallise or unmix.", "cell": "Number 4 of 6. One cell's values scatter about the glass's.", "atoms_in_the_cell": {"N": 44, "O": 14, "Si": 32, "Zr": 8}, "structure": {"method": "A learned potential's quench, last relaxed in r²SCAN+rVV10 by our DFT code.", "cubic_cell_side_angstrom": 10.469, "positions_angstrom": {"N": [[7.78, 0.14, 1.78], [8.79, 8.5, 7.94], [9.14, 8.78, 0.09], [4.82, 7.63, 4.63], [0.18, 6.3, 10.39], [5.48, 10.28, 5.18], [9.91, 0.65, 4.5], [2.31, 5.44, 1.6], [4.12, 3.54, 1.61], [0.24, 8.99, 5.48], [10.26, 5.35, 2.64], [5.3, 0.59, 9.41], [2.41, 0.09, 8.27], [2.57, 10.08, 4.83], [9.5, 6.55, 6.1], [4.25, 0.81, 2.85], [4.05, 2.39, 4.93], [10.21, 0.62, 8.2], [7.92, 9.39, 4.56], [9.88, 8.86, 2.59], [6.74, 1.8, 3.92], [5.75, 4.42, 6.24], [1.7, 6.63, 4.67], [6.45, 3.31, 8.68], [1.99, 3.79, 3.77], [5.59, 9.47, 1.22], [10.34, 0.89, 0.94], [7.47, 1.21, 7.41], [8.77, 2.51, 9.78], [7.53, 4.91, 3.77], [8.58, 2.88, 1.99], [2.83, 3.95, 6.51], [6.08, 1.87, 1.07], [2.4, 5.21, 9.13], [1.54, 1.55, 6.12], [0.36, 4.83, 7.76], [3.74, 8.88, 9.9], [1.08, 7.48, 7.75], [7.48, 5.87, 8.0], [3.37, 8.49, 2.6], [4.61, 1.97, 7.33], [4.64, 8.94, 7.24], [6.46, 8.07, 9.36], [3.04, 1.06, 0.43]], "O": [[4.03, 5.6, 3.53], [4.72, 6.56, 8.64], [1.7, 0.2, 2.54], [0.46, 3.56, 0.72], [8.45, 3.89, 6.65], [7.72, 0.06, 9.63], [8.27, 5.21, 1.1], [6.06, 5.32, 10.29], [7.38, 7.47, 2.39], [0.02, 4.32, 5.14], [4.54, 6.88, 0.96], [1.31, 9.44, 0.14], [1.66, 2.65, 8.64], [6.81, 7.52, 6.09]], "Si": [[1.51, 0.36, 0.95], [9.75, 2.45, 0.71], [0.91, 6.1, 8.84], [1.26, 1.31, 7.85], [5.5, 8.63, 5.83], [2.37, 2.89, 5.21], [3.6, 0.12, 9.56], [9.75, 4.87, 6.46], [7.95, 8.87, 9.32], [8.2, 7.22, 7.02], [7.03, 4.29, 7.39], [7.36, 1.7, 2.36], [5.98, 1.69, 8.23], [4.79, 8.24, 8.74], [4.46, 3.33, 6.38], [9.57, 9.4, 4.18], [8.68, 1.25, 8.63], [3.33, 7.18, 3.87], [8.63, 4.55, 2.59], [5.15, 1.25, 4.23], [1.9, 4.1, 7.94], [0.89, 5.15, 4.03], [3.03, 10.08, 3.22], [6.37, 0.24, 0.36], [6.31, 6.39, 9.12], [0.95, 0.13, 5.18], [0.74, 5.14, 1.07], [3.14, 4.41, 2.66], [0.63, 7.42, 6.03], [4.24, 8.45, 1.04], [4.27, 1.86, 1.47], [9.34, 9.98, 1.39]], "Zr": [[3.68, 0.27, 6.5], [7.97, 0.82, 5.37], [9.18, 7.18, 1.45], [7.15, 3.62, 0.13], [6.03, 5.73, 4.62], [3.85, 5.29, 0.08], [6.48, 9.01, 3.07], [0.37, 9.09, 8.85]]}}, "density": {"method": "The volume that VASP's r²SCAN+rVV10 gave after the learned potential's quench.", "known_error": "It was 4% from the measured density (root mean square) in 45 oxide glasses and dense films.", "g_per_cm3": 3.57}, "thermal_conductivity": {"method": "Calculated by the harmonic theory of Allen and Feldman, in r²SCAN+rVV10 without spin, by our plane-wave PAW DFT code. That relaxed the cell's atoms again at its volume, to 0.003 eV/Å, and found its force constants by perturbation theory, at 500 eV and Γ. They were interpolated to 4×4×4 wavevectors, with the long-ranged forces of the Born charges. A mode's diffusivity sums its couplings to the others by the heat flux, and we gave that sum's delta function a Gaussian's standard deviation of 1.7 meV, which is four spacings of the lower half of the modes. The modes have Bose–Einstein statistics, and the structure is frozen at every temperature. Anharmonicity, the long free paths of sound waves, any electrons' heat and a film's interfaces are left out.", "known_error": "It usually reads low, and it failed its check on films. For about 55 bulk oxide glasses at room temperature, it gave a median 0.8 of the measured value, and 0.65 to 1.1 for eight in ten. About a quarter of those were measured as diffusivities, which we multiplied by our own heat capacities. For 19 oxide and nitride films the median was 0.8 too, but that range was 0.5 to 1.6, and it predicted the changes between one laboratory's films no better than assuming none. In–Zn and In–Ga–Zn oxides read 0.45 to 0.75, and no oxide of Hf or Zr could be checked. Other temperatures are nearly unchecked, and the cold values can be much lower still, as Si₃N₄'s was at 100 K.", "at_300_k_w_per_m_k": 1.04, "along_x_y_and_z_at_300_k_w_per_m_k": [1.07, 1.01, 1.03], "by_temperature_w_per_m_k": {"100 K": 0.4, "150 K": 0.627, "200 K": 0.803, "250 K": 0.937, "300 K": 1.04, "400 K": 1.18, "500 K": 1.26, "600 K": 1.31}}, "dielectric_response": {"method": "Perturbation theory in r²SCAN+rVV10 by our DFT code, on a shifted 2×2×2 mesh, with the ions' part from the harmonic modes at Γ. One soft mode can dominate that part in a cell.", "known_error": "These weren't themselves checked against measurements. In 356 oxide cells both constants were a median 2% above those of a method in VASP, whose static constant erred by about 25% against measured oxides. That one was 1.6 to 1.8 times too high for five of nine films with much La or Zr, and only 0.4 to 0.6 of the four highest measured constants, those of Nb₂O₅, SrTa₂O₆, LaLuO₃ and a bismuth borate.", "electronic_dielectric_constant": 4.41, "static_dielectric_constant": 10.6, "mean_born_charges_e": {"N": -2.56, "O": -2.2, "Si": 3.34, "Zr": 4.56}}, "run_times": ["r²SCAN+rVV10 relaxation, perturbation theory with a field and Allen–Feldman sums in our DFT code (98 atoms): 357 s on 16 vCPUs (AMD EPYC)."]}